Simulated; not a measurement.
{"formula": "C12H12Cu3N8", "space_group": "P-1", "property": "Bader charges", "method": {"name": "r²SCAN+rVV10, with Bader's analysis of the density", "program": "our DFT code", "known_error": "In our tests on over 100 crystals, our DFT code's and VASP's mean charges of an element differed by 0.01 e in the median, and by about 0.3 e at most, in perchlorates, where our DFT code's match a calculation with all the electrons."}, "notes": ["Sites are numbered by element in the order of the structure's list, and are given only where an element's atoms differ by 0.05 e or more.", "A Bader charge is not an oxidation state: in a salt it's usually smaller, and in an alloy it also counts how the atoms share the space.", "Our own script averages the atoms' charges, and gives any maximum of the density on a bond between two like atoms of a non-metal or metalloid to those atoms.", "The remaining notes are on the crystal's structure and ground state.", "Without a U, the gap in r²SCAN+rVV10 of a compound with moments on an open d shell can be several times too narrow.", "r²SCAN+rVV10 can choose the wrong magnetic order, or give one to a crystal that really has none."], "caution": "The crystal's structure or ground state is in some doubt; see the notes after the results.", "structure": {"cell": {"a": 5.426, "b": 6.462, "c": 10.017, "alpha": 105.51, "beta": 89.34, "gamma": 90.46}, "sites": [["Cu", "1a", 0, 0, 0], ["Cu", "1c", 0, 0.5, 0], ["Cu", "1f", 0.5, 0, 0.5], ["C", "2i", 0.0467, 0.4205, 0.7025], ["C", "2i", 0.0708, 0.6952, 0.4141], ["C", "2i", 0.2195, 0.9525, 0.7384], ["C", "2i", 0.2817, 0.7248, 0.236], ["C", "2i", 0.453, 0.8039, 0.8592], ["C", "2i", 0.435, 0.213, 0.2668], ["N", "2i", 0.0888, 0.5979, 0.1839], ["N", "2i", 0.2336, 0.9105, 0.8622], ["N", "2i", 0.2782, 0.7884, 0.3748], ["N", "2i", 0.4155, 0.8819, 0.6574], ["H", "2i", 0.0234, 0.7146, 0.5213], ["H", "2i", 0.0668, 0.0339, 0.7078], ["H", "2i", 0.217, 0.5101, 0.7127], ["H", "2i", 0.2623, 0.287, 0.3065], ["H", "2i", 0.4238, 0.7703, 0.173], ["H", "2i", 0.4856, 0.253, 0.0551]], "relaxed_in": "r²SCAN+rVV10", "starting_structure": "a measured one from the Crystallography Open Database"}, "values": {"mean_charges_e": {"Cu": 0.75, "C": 0.6, "N": -1.32, "H": 0.09}, "charges_of_unlike_sites_e": {"Cu1": 0.59, "Cu2": 0.58, "Cu3": 1.1, "C1": 0.37, "C2": 0.37, "C3": 1.03, "C4": 1.04, "C5": 0.38, "C6": 0.39}, "mean_basin_volumes_Å3": {"Cu": 17.6, "C": 9.4, "N": 12.7, "H": 5.6}}, "ground_state": {"method": "r²SCAN+rVV10", "program": "our DFT code", "energy_above_hull_meV_per_atom": 207, "magnetic_order": "ferromagnetic", "kind_of_order_is_decided_in_this_method": false}, "notes_on_the_results": {"notes": ["The remaining notes are on the crystal's structure and ground state.", "Its volume ends 6% smaller than in the measured structure from which it began. The calculation leaves out thermal and zero-point expansion.", "The magnetic order is undecided, since the lowest states are too close to rank with confidence."]}, "run_times": {"this_property": ["Our DFT code, r²SCAN+rVV10 single point with Bader charges (35 atoms, 144 k-points, spin-polarised): 60 s on 16 vCPUs (AMD EPYC)."]}}